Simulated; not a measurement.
{"formula": "MgRh6In5", "space_group": "Cmmm", "property": "optical response and colour of a metal", "method": {"name": "r²SCAN", "program": "dft", "known_error": "In our tests on 21 metals, its reflectance near 633 nm missed the measured one by 4 percentage points in the median, but by 19 to 28 in copper, TiN and AuAl₂, and in an earlier test by 38 in VN."}, "notes": ["The spectrum is that of independent particles, without local fields or spin–orbit coupling. The free electrons' damping isn't calculated, but taken as 0.1 eV. The transitions between bands are smeared by 0.1 eV, and their lifetimes, which would smooth peaks and dips, are left out.", "A reflectance is a flat surface's at normal incidence, and the colour is that of its mirror reflection in daylight. They and ε are means over polarisations. The film is free-standing and has that mean ε, and the sunlight is AM1.5G. The sphere is far smaller than the wavelength, and a value for a range is a mean over photon energy.", "The lowest plasmon is taken as the first energy at which ε₁ rises through zero with an ε₂ under 2, or under 5 if that zero is sharp. The strongest peak of energy loss can lie far higher. Over 8 eV ε₁ often grazes zero, so the plasmon can be many eV wide, and another zero could have counted. Its energy hasn't been tested against measurement."], "structure": {"cell": {"a": 4.501, "b": 13.506, "c": 6.38}, "sites": [["Mg", "2a", 0, 0, 0], ["Rh", "4l", 0, 0.5, 0.2522], ["Rh", "8n", 0, 0.1674, 0.249], ["In", "2d", 0, 0, 0.5], ["In", "4i", 0, 0.3369, 0], ["In", "4j", 0, 0.3333, 0.5]], "relaxed_in": "r²SCAN", "starting_structure": "a calculated one from the Alexandria database"}, "values": {"unscreened_plasma_energy_of_free_electrons_eV": 4.51, "least_unscreened_plasma_energy_over_polarisations_eV": 4.41, "polarisation_of_plasmon_and_onset": "none, as they are those of the mean ε", "lowest_plasmon_eV": 12.5, "interband_onset_eV": null, "reflectance_percent": {"450 nm": 46, "550 nm": 51, "633 nm": 53, "650 nm": 53}, "permittivity_at_633_nm": {"ε1": 0.21, "ε2": 19}, "interband_ε2": {"0.5 eV": 17, "0.75 eV": 24, "1 eV": 24, "1.25 eV": 22, "1.5 eV": 19, "2 eV": 18, "3 eV": 11, "5 eV": 9.3}, "colour_CIELAB": {"L*": 77, "a*": -1, "b*": 5, "C*": 5}, "sunlight_absorbed_by_an_opaque_piece_percent": 46, "daylight_through_a_10_nm_film_percent": 27, "width_of_hyperbolic_range_eV": 0.0, "absorption_of_a_small_sphere_in_water_um2_per_um3": {"400 to 700 nm": 19, "700 to 1350 nm": 6.5}, "mean_interband_ε2_from_800_to_2500_nm": 22}, "ground_state": {"method": "r²SCAN", "program": "dft", "energy_above_hull_meV_per_atom": 0, "magnetic_order": "none"}, "notes_on_the_results": {"notes": ["The free electrons' plasma energy is 4.51 eV (4.7 along a, 4.4 along b and 4.4 along c). The mean ε₁ first rises through zero at 1.35 eV, but with an ε₂ of 21 that is too damped to count as a plasmon. The lowest zero that is sharp, or has little loss, is the plasmon at 12.50 eV.", "Up to 8 eV, the mean ε₂ of the transitions between bands has local peaks of 24 at 0.9 eV, 10 at 5.1 eV and 9.0 at 6.8 eV. It is already over 1 at 0.3 eV, the lowest energy that is looked at, so no onset is given. A clear window, in which it stays under 1 just above the plasmon, is looked for only where the plasmon lies under 5 eV.", "Between 0.5 and 5 eV, a small sphere of it in water absorbs with its most prominent peak at 3.71 eV, where its cross-section for each volume is 47 μm² per μm³ and ε is −0.03 + 6.3i for the polarisation that absorbs most. The sphere's plasmon needs ε₁ near −3.5 and a small ε₂.", "From 3.64 eV to 3.71 eV, ε₁ is negative for one polarisation and positive for another, and that is the widest of several such stretches. But to count as hyperbolic it has to be larger in size than ε₂ in both, and no such range is 0.05 eV wide. Within that stretch it comes nearest at 3.68 eV, where ε is −0.16 + 6.4i along a, 0.06 + 6.3i along b and 0.17 + 6.5i along c."]}, "run_times": {"this_property": ["r²SCAN single point with independent-particle optics (12 atoms, 320 k-points, 80-point k-mesh for the optics, 180 bands, k·p interpolation between the k-points): 2.6 min on 4 vCPUs (AMD EPYC)."]}}